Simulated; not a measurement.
{"formula": "Y4Pd3Au", "space_group": "Pmm2", "property": "electric field gradients and quadrupole couplings", "method": {"name": "r²SCAN", "program": "our DFT code", "known_error": "These runs use's own PAW data, which differ from the ground state's."}, "notes": ["The gradients are for atoms at rest. Vzz is the tensor's principal value of largest size. A coupling is the size of eQVzz/h, for the isotope's tabulated quadrupole moment Q (Stone, IAEA, INDC(NDS)-0833, 2021). A site's number counts its element's sites in the structure's order.", "Spin–orbit coupling is left out, which can move the gradients at and beside Au. In our tests it moved some heavy elements' by next to nothing, and Bi's in Bi₂Se₃ by over half."], "caution": "Some of these results are doubtful; see the notes after them.", "values": {"sites": {"Y1": {"Vzz_1e21_V_per_m2": 1.61, "asymmetry": 0.98}, "Y2": {"Vzz_1e21_V_per_m2": -1.47, "asymmetry": 0.44}, "Y3": {"Vzz_1e21_V_per_m2": -1.03, "asymmetry": 0.4}, "Y4": {"Vzz_1e21_V_per_m2": -0.38, "asymmetry": 0.93}, "Pd1": {"Vzz_1e21_V_per_m2": -6.88, "asymmetry": 0.13, "isotope": "105Pd", "quadrupole_coupling_size_MHz": 110, "highest_NQR_line_MHz": 32.8}, "Pd2": {"Vzz_1e21_V_per_m2": -6.56, "asymmetry": 0.02, "isotope": "105Pd", "quadrupole_coupling_size_MHz": 105, "highest_NQR_line_MHz": 31.4}, "Pd3": {"Vzz_1e21_V_per_m2": -6.33, "asymmetry": 0.35, "isotope": "105Pd", "quadrupole_coupling_size_MHz": 101, "highest_NQR_line_MHz": 29.6}, "Au": {"Vzz_1e21_V_per_m2": -18.0, "asymmetry": 0.78, "Vzz_axis": "along b", "isotope": "197Au", "quadrupole_coupling_size_MHz": 239, "highest_NQR_line_MHz": 131}}}, "structure": {"cell": {"a": 3.74, "b": 4.598, "c": 10.565}, "sites": [["Y", "1a", 0, 0, 0], ["Y", "1b", 0, 0.5, 0.2807], ["Y", "1c", 0.5, 0, 0.5024], ["Y", "1d", 0.5, 0.5, 0.7718], ["Pd", "1a", 0, 0, 0.7239], ["Pd", "1b", 0, 0.5, 0.5541], ["Pd", "1c", 0.5, 0, 0.2254], ["Au", "1d", 0.5, 0.5, 0.0544]], "relaxed_in": "r²SCAN", "starting_structure": "a calculated one from the Alexandria database"}, "ground_state": {"method": "r²SCAN", "program": "our DFT code", "energy_above_hull_meV_per_atom": 0, "magnetic_order": "none"}, "notes_on_the_results": {"notes": ["By Löwdin's projections in our DFT code, Au's d orbitals hold 9.57 electrons, and dxy + dx²−y² − (dxz + dyz)/2 − dz² is +0.01, with z along the axis of Vzz. These counts move charge from anions to cations, so they compare only between sites with like neighbours, and to about 0.03 electron. A positive imbalance makes Vzz more positive, but uneven p orbitals, which aren't counted, often outweigh it.", "The gradient at Pd1, Pd2 and Pd3 is what is left of large parts that cancel. In our repeats of gradients over 0.3 × 10²¹ V/m² that passed our other checks, our DFT code's and VASP's sizes differed by over a quarter at 3 of 36 sites of Pd.", "The gradient at Au is less sure than the known error says. Those of linear gold(I) were 11 to 38% too small, and those of square-planar gold(III) up to 1.9 mm/s off, most of all where the measured one is near zero.", "At Y1, Y2, Y3, Y4, Pd1, Pd2 and Pd3, a coarser mesh of k-points may change the gradient by up to a quarter, or by 0.04 × 10²¹ V/m² where it is small.", "Where the asymmetry is near 1, Vzz's sign and axis say little."]}, "run_times": {"this_property": ["Our DFT code, r²SCAN single point with electric field gradients (8 atoms, 2,244 k-points): 2.2 min on 4 vCPUs (Intel Xeon).", "Our DFT code, r²SCAN single point with electric field gradients on a coarser k-mesh as a check (8 atoms, 1,080 k-points): 2.2 min on 4 vCPUs (Intel Xeon).", "Our DFT code, r²SCAN single point (8 atoms, 480 k-points): 53 s on 4 vCPUs (AMD EPYC).", "Together these used 21 vCPU-minutes."]}}